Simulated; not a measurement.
{"formula": "K2GeF6", "space_group": "P-3m1", "property": "point defect", "of": {"defect": "interstitial H"}, "method": {"name": "HSE06 supercell at one k-point, with the atoms held where r²SCAN left them after a search in PBEsol, and corrected for its size", "program": "VASP 6.6.1, with our DFT code for the band gap and the permittivities, and pydefect 0.10.1 for the correction", "known_error": "Hydrogen's levels were 0.09 eV from measured ones on average in eight semiconductors, though in wide gaps it came out deep where a shallow state is also seen."}, "notes": ["Charges from +1 to −1 were calculated, in a supercell of 54 atoms whose images lie 9.7 Å apart. There, at one mean-value k-point, away from Γ, VASP relaxed ten defect structures with PBEsol, and then, with r²SCAN, the best at each charge that the defect held. A relaxation stops, often at its first step in the second functional, once it is predicted to gain under 4 meV more in the first or 8 meV in the second, and that gain is counted. One that runs out of steps may have up to 50 meV left. The size correction (after Kumagai and Oba) uses a static permittivity of 5.7 to 7.5 by axis.", "Only its likeliest places were calculated, so a lower one may have been missed. Only the nearest neighbours are listed, so longer bonds may be left out.", "The remaining notes are on the crystal's structure and ground state.", "The gap of a halide in r²SCAN is typically 25 to 35% too narrow, by our tests."], "caution": "Some of these results are doubtful; see the notes after them.", "values": {"host_band_gap_eV": 8.74, "stable_charges": [1, -1], "transition_levels": [{"charges": "+1/-1", "above_valence_band_eV": 6.34, "below_conduction_band_eV": 2.4}]}, "structure": {"cell": {"a": 5.61, "c": 4.614}, "sites": [["K", "2d", "1/3", "2/3", 0.2991], ["Ge", "1a", 0, 0, 0], ["F", "6i", 0.1539, 0.8461, 0.7805]], "relaxed_in": "r²SCAN", "starting_structure": "a measured one from the Crystallography Open Database"}, "ground_state": {"method": "r²SCAN", "program": "our DFT code", "energy_above_hull_meV_per_atom": 0, "magnetic_order": "none"}, "notes_on_the_results": {"notes": ["VASP then ran HSE06 on three of the defect's structures and on the perfect cell, with the atoms held. Those are the states that were stable in r²SCAN or might become so, and the hybrid hasn't tested any other charge. The valence-band top is the perfect cell's highest level, moved by r²SCAN's step from its k-point to the true top, and the gap of 8.7 eV is HSE06's by our DFT code.", "As the Fermi level rises through the gap, the defect's charge goes from +1 to −1. (+1/−1) lies 6.34 eV above the valence-band top and 2.40 eV below the conduction-band bottom. It takes more than one electron at once (negative U), and there the charge 0 lies 0.47 eV higher.", "Counting from the valence-band top, the study from r²SCAN's energies, in the same gap, has (+1/−1) at 6.27 eV.", "At a charge of +1, it has 2 F at 1.12 to 1.18 Å. At a charge of −1, it has 1 Ge at 1.50 Å and 1 F at 1.63 Å, and one F atom has moved 1.0 Å away from it.", "HSE06 often makes so wide a gap too narrow, by a few tenths of an eV or, in the widest, by over 2 eV, so levels may lie further from one edge or both than is given, and one just inside the true gap may be missed."]}, "run_times": {"this_property": ["Our DFT code, r²SCAN single point (9 atoms, 80 k-points): 5 s on 4 vCPUs (AMD EPYC).", "Our DFT code, HSE06 single point with band energies (9 atoms, 48 k-points, bands at 2 k-points): 18 s on 16 vCPUs (AMD EPYC).", "Our DFT code, r²SCAN single point with band energies (9 atoms, 175 k-points, bands at 4 k-points): 7 s on 4 vCPUs (AMD EPYC).", "Our DFT code, r²SCAN DFPT Γ-point phonons, permittivity and Born charges with their ground state (9 atoms, 80 k-points, further k-points of its own for the field's response): 13 s on 16 vCPUs (AMD EPYC).", "pydefect, finite-size charge corrections, 12 runs: 2 to 3 s each on 4 vCPUs, summing to 26 s.", "Its runs, timed or not, include those on the perfect crystal, and the semilocal search for the defect's structures."]}}